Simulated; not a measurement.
{"formula": "ZrTa2Nb2", "space_group": "R-3m", "property": "relaxed structure and formation energy", "method": {"name": "r²SCAN", "program": "dft", "known_error": "On alloys and other crystals with few anions or none in our tests, it missed measured formation enthalpies by 0.05 eV per atom and volumes by 1.5% on average. Its competing phases and elements may have used any of our builds. Put on one zero, their energies agreed within 0.13 meV per atom in nine of ten, but about one magnetic run in fifty ended in another state."}, "notes": ["A learned potential took the relaxation's first steps, and DFT finished it. No distortion of lower symmetry was looked for, except any that an order of spins or orbitals brings, so the crystal may be unstable against one.", "The values with spin–orbit coupling rest on a further run, with no atom moved. All the others leave it out.", "The hull is built from a list of measured and predicted phases of these elements, in the same method. Most of those were relaxed by a learned potential and then loosely by DFT, which in a few left the potential's cell as it was.", "In our tests the cohesive energies of 22 transition metals missed by 0.4 eV per atom on average, and a compound carries its elements' errors in proportion.", "The states at the Fermi level are averaged over about 0.1 eV.", "The formation energy is relative to ω-Zr (lower in r²SCAN than its usual form), bcc Ta and bcc Nb.", "Our list of phases has no other structure of this formula, so none was compared."], "values": {"formation_energy_eV_per_atom": 0.103, "energy_above_hull_meV_per_atom": 108, "cohesive_energy_eV_per_atom": 6.79, "band_gap_eV": 0.0, "states_at_fermi_level_per_eV_per_atom": 1.48, "unenhanced_sommerfeld_coefficient_mJ_per_K2_per_mol_of_atoms": 3.48, "density_g_per_cm3": 11.25, "volume_Å3_per_atom": 18.86, "magnetic_order": "none", "formation_energy_with_spin_orbit_eV_per_atom": 0.102, "band_gap_with_spin_orbit_eV": 0.0, "states_at_fermi_level_with_spin_orbit_per_eV_per_atom": 1.49, "dimensions_of_bonding": 3, "is_polar": false, "nearest_neighbours_Å": {"Ta–Ta": 2.78, "Ta–Nb": 2.87, "Zr–Nb": 2.9}, "neighbours": {"Zr": "8 Nb (2 at 2.90 and 6 at 3.33 Å) and 6 Ta at 2.93 Å", "Ta": "4 Ta (1 at 2.78 and 3 at 3.40 Å), 7 Nb (1 at 2.87, 3 at 2.90 and 3 at 3.35 Å) and 3 Zr at 2.93 Å", "Nb": "7 Ta (1 at 2.87, 3 at 2.90 and 3 at 3.35 Å), 4 Zr (1 at 2.90 and 3 at 3.33 Å) and 3 Nb at 2.94 Å"}, "lowest_mixture_of_other_formulas": [{"formula": "Ta2Nb3", "space_group": "C2/m", "share_of_atoms": 0.667, "formation_energy_eV_per_atom": -0.005, "structure_is_by_analogy": true}, {"formula": "Zr", "share_of_atoms": 0.2}, {"formula": "Ta", "space_group": "P-42_1m", "share_of_atoms": 0.133, "formation_energy_eV_per_atom": -0.01, "lies_below_the_elements_reference": true, "structure_is_from": "the Materials Project"}], "energy_above_that_mixture_meV_per_atom": 108}, "structure": {"cell": {"a": 4.779, "c": 14.308}, "sites": [["Zr", "3a", 0, 0, 0], ["Ta", "6c", 0, 0, 0.4028], ["Nb", "6c", 0, 0, 0.2024]], "relaxed_in": "r²SCAN", "before_relaxation": {"source": "a calculated one from the Alexandria database", "space_group": "R-3m", "cell": {"a": 4.768, "c": 14.51}, "sites": [["Zr", "3a", 0, 0, 0], ["Ta", "6c", 0, 0, 0.4035], ["Nb", "6c", 0, 0, 0.2025]]}}, "notes_on_the_results": {"notes": ["No lower state came from starting with parallel or opposed spins."]}, "run_times": {"relaxation_and_ground_state": ["The learned potential PET-MAD, first guess at the structure, which DFT may not use (5 atoms): 12 s on 4 vCPUs (AMD EPYC).", "r²SCAN single point, 14 runs: from 6 s (5 atoms, 8×8×8 k-mesh, light settings) to 30 s (10 atoms, 256 k-points, spin-polarised, light settings) on 4 vCPUs (Intel Xeon), summing to 3.1 min.", "r²SCAN single point, 2 runs (10 atoms, spin-polarised, light settings): 13 s (256 k-points) and 15 s (216 k-points) on 16 vCPUs (Intel Xeon).", "r²SCAN relaxation (5 atoms, 432 k-points, 6 steps): 15 s on 4 vCPUs (Intel Xeon).", "r²SCAN relaxation (5 atoms, 1,024 k-points, 7 steps): 12 s on 16 vCPUs (Intel Xeon).", "r²SCAN single point with band energies (5 atoms, 448 k-points, bands at 278 k-points): 18 s on 4 vCPUs (Intel Xeon).", "r²SCAN single point with density of states (5 atoms, 200 k-points, 1,600-point k-mesh for the density of states): 11 s on 4 vCPUs (Intel Xeon).", "r²SCAN+SOC single point with density of states (5 atoms, 200 k-points, 1,600-point k-mesh for the density of states): 17 s on 16 vCPUs (Intel Xeon).", "Together these used 31 vCPU-minutes."]}}